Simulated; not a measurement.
{"formula": "ZrNiSn", "space_group": "F-43m", "property": "point defect", "of": {"defect": "Sn vacancy"}, "method": {"name": "HSE06 supercell at one k-point, with the atoms held where r²SCAN left them after a search in PBEsol, and corrected for its size", "program": "VASP 6.6.1, with our DFT code for the band gap and the permittivities, our DFT code for the step to the valence-band top, and pydefect 0.10.1 for the correction", "known_error": "This sort of defect wasn't checked systematically, but donors' levels deeper than 0.1 eV were 0.3 eV from measured ones on average, and anion vacancies' 0.5 eV. Any check of this hybrid's levels against measurement, here or in the notes, used r²SCAN's step from the supercell's highest filled level to the valence-band top. None was repeated with the hybrid's own step, which is used here. That step is calculated in our DFT code, and is taken to be the same in VASP."}, "notes": ["Each charge's spin was chosen at a k-point that splits degenerate levels, and in PBEsol unless another came close there, so a higher one may be the true one.", "The remaining notes are on the crystal's structure and ground state.", "In an intermetallic compound, boride, carbide or silicide of a transition metal, the gap in r²SCAN can be too wide as well as too narrow."], "caution": "Some of these results are doubtful; see the notes after them.", "values": {"host_band_gap_eV": 0.58, "stable_charges": [2, 1, 0], "transition_levels": [{"charges": "+2/+1", "above_valence_band_eV": null, "below_conduction_band_eV": null}, {"charges": "+1/0", "above_valence_band_eV": null, "below_conduction_band_eV": null}]}, "structure": {"cell": {"a": 6.114}, "sites": [["Zr", "4a", 0, 0, 0], ["Ni", "4c", 0.25, 0.25, 0.25], ["Sn", "4b", 0.5, 0.5, 0.5]], "relaxed_in": "r²SCAN", "starting_structure": "a calculated one from the Materials Project"}, "ground_state": {"method": "r²SCAN", "program": "our DFT code", "energy_above_hull_meV_per_atom": 0, "magnetic_order": "none"}, "notes_on_the_results": {"notes": ["Charges from +2 to −2 were calculated, in a supercell of 48 atoms whose images lie 10.6 Å apart. There, at one mean-value k-point, away from Γ, VASP relaxed 13 defect structures with PBEsol, and then, with r²SCAN, the best at each charge that the defect held. A relaxation stops, often at its first step in the second functional, once it is predicted to gain under 4 meV more in the first or 8 meV in the second, and that gain is counted. One that runs out of steps may have up to 50 meV left. The size correction (after Kumagai and Oba) uses a static permittivity of 25.", "VASP then ran HSE06 on three of the defect's structures and on the perfect cell, with the atoms held. Those are the states that were stable in r²SCAN or might become so, and the hybrid hasn't tested any other charge. The valence-band top is the perfect cell's highest level, moved by HSE06's own step from its k-point to the true top, and the gap of 0.6 eV is HSE06's by our DFT code. These values leave out spin–orbit coupling, which hardly changes the ground state's gap. The step from the perfect cell's highest filled level to the valence-band top is 0.27 eV, by two HSE06 runs in our DFT code on r²SCAN's structures: the perfect supercell at its one k-point, and the crystal's own cell on a k-mesh. Having only one k-point shifts that level, usually downwards through the exact exchange, and counting the step from it cancels that error.", "A carrier that is widely spread in r²SCAN isn't shown to be localised in the hybrid. In so small a cell its exchange with itself and the size correction then make its level too deep, so that isn't settled.", "As the Fermi level rises through the gap, the defect's charge goes from +2 to +1, then 0. (+2/+1) isn't settled, and came out 0.27 eV above the valence-band top and 0.31 eV below the conduction-band bottom. (+1/0) isn't settled, and came out 0.39 eV above the valence-band top and 0.19 eV below the conduction-band bottom. No negative state was found to be stable in the gap.", "Counting from the valence-band top, the study from r²SCAN's energies, in the same gap, has (+2/+1) at 0.16 eV; (+1/0) at 0.28 eV.", "At a charge of 0, with two unpaired electrons and 52% of the atoms' spin on five Zr, its 4 nearest Ni (at first 2.65 Å away) move about 0.05 Å outwards, and its 6 nearest Zr (at first 3.06 Å away) move about 0.05 Å inwards. At a charge of +1, with one unpaired electron and 43% of the atoms' spin on five Zr, its 4 nearest Ni (at first 2.65 Å away) move about 0.05 Å outwards, and its 6 nearest Zr (at first 3.06 Å away) move by under 0.05 Å on average. At a charge of +2, its 4 nearest Ni (at first 2.65 Å away) move about 0.05 Å outwards, and its 6 nearest Zr (at first 3.06 Å away) move by under 0.05 Å on average.", "This method has missed carriers that trap themselves on low-spin Co in its oxides, so it may miss one on Ni here, and a level near a band edge may in truth be deeper. That near the valence-band top, and at so high a charge, (+2/+1) may not lie in the gap at all, given the error of the correction for the cell's size.", "In r²SCAN another spin lay about as low at a charge of 0. The hybrid wasn't run with that spin, so such a charge may be more stable than it seems here.", "The remaining notes are on the crystal's structure and ground state.", "Learned potentials relaxed some other structures of this formula and put them higher, and DFT didn't calculate them, so one may still be lower."]}, "run_times": {"this_property": ["Our DFT code, r²SCAN single point (3 atoms, 6×6×6 k-mesh): 6 s on 4 vCPUs (Intel Xeon Platinum 8259CL).", "Our DFT code, HSE06 single point with band energies (3 atoms, 7×7×7 k-mesh, bands at 2 k-points): 11 s on 16 vCPUs (AMD EPYC).", "Our DFT code, r²SCAN single point with band energies (3 atoms, 7×7×7 k-mesh, bands at 4 k-points): 3 s on 4 vCPUs (AMD EPYC 9R45).", "Our DFT code, r²SCAN DFPT Γ-point phonons, permittivity and Born charges with their ground state (3 atoms, 7×7×7 k-mesh, further k-points of its own for the field's response): 17 s on 4 vCPUs (Intel Xeon Platinum 8488C).", "pydefect, finite-size charge corrections, 17 runs: 2 to 4 s each on 4 vCPUs, summing to 45 s.", "Our DFT code, HSE06 single point of the perfect supercell for the step to the valence-band top (48 atoms, 1 k-point): 41 s on 16 vCPUs (Intel Xeon).", "Our DFT code, HSE06 single point with band edges for the step to the valence-band top (3 atoms, 392 k-points): 21 s on 16 vCPUs (Intel Xeon).", "Its runs, timed or not, include those on the perfect crystal, and the semilocal search for the defect's structures."]}}